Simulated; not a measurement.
{"fragment": "cyclo[CCH(O)CHCH2CHCH]", "formula": "C6H6O", "face": "Ir(211)", "about": "Part of a network of reactions for the thermal atomic layer deposition of Ir on itself. The slab was cut from the crystal at rev-vdW-DF2's lattice (a = 3.859 Å), and is 8.5 Å thick, with its lowest 50% of atoms held. It has (111) terraces three atoms wide, between (100) steps. In rev-vdW-DF2's tests of this slab with Cl, CO and an adatom, a finer k-mesh than the energies' moved an energy of adsorption by up to 0.008 eV (0.4%), a wider cell (where the site was the same) by 0.009 eV (0.5%), and more held layers by 0.02 eV (1.2%), where the percentages are of those energies' mean size.", "method": "Plane-wave PAW DFT. rev-vdW-DF2 made the structures and vibrations, from starts that learned potentials proposed, and r²SCAN+rVV10, optB88-vdW and RPBE are single points on those structures. optB88-vdW is close kin to rev-vdW-DF2, so their agreement shows little, and RPBE has no dispersion, so it binds large fragments too weakly. A star marks what is adsorbed. Each fragment is alone in its cell on a clean face, where a film that grows is crowded and rough. Energies are electronic, with no zero-point energy unless they say so. The slab is Ir72, with its lowest 36 atoms held, in a cell of 1.09 nm² by 25 Å, with a dipole correction. Its k-mesh is 2×2 shifted for structures and 3×3 shifted for energies, which are extrapolated from a Gaussian smearing of 0.2 eV. Each energy had a search for lower electronic states. rev-vdW-DF2's also tested for a magnet, and the other methods have spin only where it found one. Free molecules and solids were relaxed in rev-vdW-DF2 too, in cells and meshes of their own, and each method has one cutoff for them and the slab. Atoms count as bonded within 1.22 times the sum of their covalent radii plus 0.1 Å, and hollows of different stacking aren't told apart. Wavenumbers are with the slab held still, so by the reduced mass the stretch of a bond to one of its atoms is too low, by up to about half where that atom is much the lighter.", "search": "The learned potential PET-MAD relaxed 112 starts, which were made by docking it at random sites. It then tried 96 changes to the lowest. Another learned potential relaxed 144 more starts. DFT relaxed 4 of the proposed structures.", "known_errors": ["Against 9 binding energies of H, O and small molecules on Ru, Rh and Ir, derived from measurements, the mean absolute error was 0.33 eV (29% of the mean size) in rev-vdW-DF2, 0.49 (43%) in r²SCAN+rVV10, 0.33 (29%) in optB88-vdW and 0.29 (25%) in RPBE. In rev-vdW-DF2, all of them were too strong. RPBE's error is mostly that of NH₃ and two alkanes, which it binds too weakly or not at all. In rev-vdW-DF2, 7 differences between them of over 0.2 eV (0.61 on average) were 25% off, and 100% had the right sign. So rev-vdW-DF2 missed our pass mark (0.2 eV and 25%, with differences under 50% off and 85% right in sign). Trends between faces are barely tested. No measured case had a halogen, a precursor or a large ligand, or was on Mo or a compound.", "A random 75 early fragments were searched again, about three times as hard and from another seed. In rev-vdW-DF2 that found a state over 0.1 eV lower (3% of a mean formation energy) in 6 of them, by at most 0.8 eV. The larger ones among them had had about 50 to 65 starts on PET-MAD, where later ones have 112."], "first_starts_that_became_something_else_on_PET-MAD": {"cyclo[C(O)CCHCHCH2CH]* + H*": 20, "[O][CH]1[C][CH][CH]2[CH2][CH]12*": 3, "cyclo[CCCH(O)CHCH2CH]* + H*": 3, "cyclo[CCH(CHO)CH2CHCH]*": 3, "others": 20}, "formation_energy_eV": {"reaction": "H2O(g) + 6 CH4(g) → cyclo[CCH(O)CHCH2CHCH]* + 10 H2(g)", "rev-vdW-DF2": 5.31, "r²SCAN+rVV10": 5.74, "optB88-vdW": 5.45, "RPBE": 8.36, "range": "3.05 eV, 49% of their mean size (0.43 eV without RPBE)", "signs": "agree"}, "in_rev-vdW-DF2": {"bonded": "O to 2 Ir; C to 2 Ir; C to 1 Ir (×3)", "bonds_to_the_slab_Å": {"O1–Ir(s)": [2.08, 2.15], "C4–Ir(s)": [2.08, 2.1], "C5–Ir(s)": [2.36], "C7–Ir(s)": [2.21], "C12–Ir(s)": [2.13]}, "own_bonds_Å": {"O1–C2": 1.44, "C2–C4": 1.52, "C4–C5": 1.48, "C5–C7": 1.43, "C7–C9": 1.51, "C2–C12": 1.53, "C9–C12": 1.52}, "bader_charge_e": -0.72, "bader_charges_e": {"O1": -0.93, "C2": 0.48, "C4": -0.23, "C5": -0.08, "C7": -0.07, "C9": 0.04, "C12": -0.1}, "work_function_eV": {"clean": 5.53, "with_it": 4.75}, "d_band_centre_of_the_bonded_atoms_when_clean_eV": -2.13, "largest_move_of_a_slab_atom_Å": 0.24, "wavenumbers_cm-1": "163 196 241 293 317 325 418 450 479 520 526 570 667 785 811 850 868 919 941 964 978 1026 1047 1060 1143 1156 1185 1231 1257 1288 1317 1373 1394 2792 2845 2849 2926 2951 3039", "poses_and_their_eV_above_it_on_the_structures_mesh": [["O to 2 Ir; C to 2 Ir; C to 1 Ir (×3)", 0.0], ["O to 1 Ir; C to 2 Ir; C to 1 Ir (×3)", 0.17], ["O to 1 Ir; C to 2 Ir; C to 1 Ir (×3)", 0.31]], "structure_Å": "O1 0.00 0.00 0.75; C2 -0.60 1.15 1.38; H3 -0.83 0.83 2.42; C4 -1.88 1.62 0.71; C5 -2.29 2.98 1.09; H6 -3.37 3.18 1.12; C7 -1.41 3.95 1.66; H8 -1.88 4.78 2.20; C9 -0.09 3.46 2.20; H10 0.66 4.28 2.20; H11 -0.23 3.17 3.26; C12 0.43 2.28 1.39; H13 1.36 1.89 1.84; Ir(s) 0.46 0.24 -1.33; Ir(s) -1.09 -1.62 0.03; Ir(s) -1.67 1.92 -1.35; Ir(s) -3.19 0.16 0.00; Ir(s) -1.38 4.48 -0.48; Ir(s) 0.82 2.82 -0.63"}, "run_times": ["a search for a fragment's poses with the learned potential PET-MAD (85 atoms): 599 s on 16 vCPUs (AMD EPYC).", "relaxations with a learned potential, and not DFT (85 atoms): 21 s on one shared H100.", "rev-vdW-DF2 relaxation of a slab, 5 runs (72 to 85 atoms): 37 to 184 s each on 16 vCPUs (AMD EPYC).", "rev-vdW-DF2 single point on a slab, with a search for lower electronic states, 3 runs (72 to 85 atoms): 23 to 350 s each on 16 vCPUs (AMD EPYC).", "r²SCAN+rVV10 single point on a slab, with a search for lower electronic states, 2 runs (72 to 85 atoms): 120 to 1,342 s each on 16 vCPUs (AMD EPYC, Intel Xeon).", "optB88-vdW single point on a slab, with a search for lower electronic states, 2 runs (72 to 85 atoms): 48 to 240 s each on 16 vCPUs (AMD EPYC, Intel Xeon).", "RPBE single point on a slab, with a search for lower electronic states, 2 runs (72 to 85 atoms): 37 to 68 s each on 16 vCPUs (AMD EPYC).", "rev-vdW-DF2 force constants of an adsorbate by finite differences in the DFT code, 3 runs (85 atoms): 487 to 778 s each on 16 vCPUs (AMD EPYC)."]}